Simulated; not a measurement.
{"formula": "Gd2W3O12", "space_group": "C2/c", "property": "band gap", "method": {"name": "HSE06, without phonons or spin–orbit coupling, but for the values that name the coupling", "program": "dft", "known_error": "In our tests on 35 oxides of early transition metals to which it gave over 4 eV, HSE06's gap was always wider than the measured one, mostly an edge of absorption, by 1.0 eV on average."}, "notes": ["The least direct gap is taken within one spin.", "That is with the moments along c, and is only an estimate, since a magnet's band edges may be other states in the two methods.", "Coordinates of k are in the reciprocal axes of the conventional cell.", "The remaining notes are on the crystal's structure and ground state.", "r²SCAN can choose the wrong magnetic order, or give one to a crystal that really has none."], "caution": "The crystal's structure or ground state is in some doubt; see the notes after the results.", "values": {"band_gap_eV": 5.23, "gap_type": "indirect", "valence_top_at": "zone-boundary point k = (0, 1, 0)", "conduction_bottom_at": "Γ", "least_direct_gap_eV": 5.3, "least_direct_gap_at": "Γ", "band_gap_with_spin_orbit_eV": 5.21}, "structure": {"cell": {"a": 7.67, "b": 11.437, "c": 11.44, "beta": 109.84}, "sites": [["Gd", "8f", 0.1779, 0.1267, 0.0933], ["W", "4e", 0, 0.8816, 0.25], ["W", "8f", 0.1564, 0.3574, 0.5516], ["O", "8f", 0.0132, 0.041, 0.891], ["O", "8f", 0.0722, 0.2986, 0.9587], ["O", "8f", 0.1125, 0.2128, 0.4228], ["O", "8f", 0.1382, 0.4665, 0.4412], ["O", "8f", 0.1967, 0.2081, 0.7798], ["O", "8f", 0.2253, 0.4301, 0.6985]], "relaxed_in": "r²SCAN", "starting_structure": "a calculated one from the Materials Project"}, "ground_state": {"method": "r²SCAN", "program": "dft", "energy_above_hull_meV_per_atom": 0, "band_gap_eV": 4.15, "band_gap_with_spin_orbit_eV": 4.13, "magnetic_order": "ferromagnetic", "kind_of_order_is_decided_in_this_method": false}, "notes_on_the_results": {"notes": ["Both edges belong to the majority spin.", "The gap with spin–orbit coupling is HSE06's, less the 0.02 eV that the coupling takes from the gap in r²SCAN on this structure.", "The remaining notes are on the crystal's structure and ground state.", "Learned potentials relaxed some other structures of this formula and put them higher, and DFT didn't calculate them, so one may still be lower.", "The magnetic order is undecided, since the lowest states are too close to rank with confidence.", "The gap depends on the order: in r²SCAN and on the same k-points, another state, with opposed spins and no net moment, has a gap that is 0.05 eV wider."]}, "run_times": {"this_property": ["HSE06 single point with band energies (34 atoms, 12 k-points, bands at 4 k-points, spin-polarised): 47 s on 16 vCPUs (AMD EPYC)."]}}